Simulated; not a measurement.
{"formula": "MoO2", "space_group": "R3m", "property": "Bader charges", "method": {"name": "r²SCAN+U+rVV10 (U = 2.7 eV on Mo), with Bader's analysis of the density", "program": "our DFT code", "known_error": "In our tests on over 100 crystals, our DFT code's and VASP's mean charges of an element differed by 0.01 e in the median, and by about 0.3 e at most, in perchlorates, where our DFT code's match a calculation with all the electrons."}, "notes": ["A Bader charge is not an oxidation state: in a salt it's usually smaller, and in an alloy it also counts how the atoms share the space.", "Our own script averages the atoms' charges, and gives any maximum of the density on a bond between two like atoms of a non-metal or metalloid to those atoms.", "The remaining notes are on the crystal's structure and ground state.", "In our tests on oxides, the gap in r²SCAN with a U missed measured ones by 0.5 eV on average, and was about as often too wide as too narrow."], "structure": {"cell": {"a": 2.807, "c": 14.768}, "sites": [["Mo", "3a", 0, 0, 0], ["O", "3a", 0, 0, 0.2512], ["O", "3a", 0, 0, 0.4155]], "relaxed_in": "r²SCAN+U+rVV10 (U = 2.7 eV on Mo)", "starting_structure": "a calculated one from the Open Quantum Materials Database"}, "values": {"mean_charges_e": {"Mo": 1.99, "O": -1.0}, "mean_basin_volumes_Å3": {"Mo": 10.0, "O": 11.8}}, "ground_state": {"method": "r²SCAN+U+rVV10", "program": "our DFT code", "energy_above_hull_meV_per_atom": 299, "magnetic_order": "none"}, "notes_on_the_results": {"notes": ["The remaining notes are on the crystal's structure and ground state.", "The crystal lies 299 meV per atom above another structure of this formula, one from the Materials Project in space group P4_2/mnm."]}, "run_times": {"this_property": ["Our DFT code, r²SCAN+U+rVV10 single point with Bader charges (3 atoms, 1,323 k-points): 8 s on 4 vCPUs (AMD EPYC)."]}}